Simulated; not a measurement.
{"formula": "HfPtSi", "space_group": "Pnma", "property": "orbital make-up of the electronic states", "method": {"name": "r²SCAN, with Löwdin's projections of the states", "program": "our DFT code", "known_error": "In our tests on 61 crystals, our DFT code and VASP agreed within 0.05 eV on a centre and 1 point on a share nine times in ten, but another choice of orbitals often changes a share by 10 to 60% of itself, and typically moves a centre by 0.1 eV, or by 0.3 for an early metal's d and 0.7 for a metal's p."}, "notes": ["Our DFT code projects the states on free atoms' orbitals, made orthogonal by Löwdin's method, and our own script averages over energy, so counts and shares are approximate.", "A shell's centre is the mean energy of the middle 80% of its filled states, over all its element's atoms, and its marks are the means around their 10% and 90% points. Its count includes its share of the bonds, so a formally empty shell has one too.", "Energies are from the Fermi level, and states are counted down to −12 eV, or −17 for Hf 5d and Si 3p. A shell may have gaps between its marks, so its centre is a mean and needn't be a level. Weight in a distant band can pull a mark far out, and the centre too.", "Densities of states are of both spins, and are converged to about 5%, except beside narrow peaks and in dips. Those at the Fermi level are averaged over about 0.1 eV, so beside a steep edge they take in its tail.", "The rest of the states lies in shells that aren't named, such as most elements' outer s, or in no orbital, as between the atoms. Most metals' empty p shells aren't projected on, so their neighbours' counts and shares take in part of that weight.", "These states are calculated without spin–orbit coupling, which would split Hf 5d and Pt 5d."], "structure": {"cell": {"a": 6.565, "b": 3.887, "c": 7.524}, "sites": [["Hf", "4c", 0.0251, 0.25, 0.177], ["Pt", "4c", 0.145, 0.25, 0.5656], ["Si", "4c", 0.2611, 0.25, 0.8776]], "relaxed_in": "r²SCAN", "starting_structure": "a measured one from the Crystallography Open Database"}, "values": {"filled_shells": {"Hf 5d": {"electrons_per_atom": 3.2, "centre_eV": -3.01, "lower_mark_eV": -7.7, "upper_mark_eV": -0.6}, "Pt 5d": {"electrons_per_atom": 8.9, "centre_eV": -4.67, "lower_mark_eV": -6.7, "upper_mark_eV": -2.3}, "Si 3p": {"electrons_per_atom": 3.0, "centre_eV": -4.34, "lower_mark_eV": -7.2, "upper_mark_eV": -1.2}}, "states_at_the_fermi_level_per_eV_per_atom": 0.067, "mean_states_per_eV_per_atom_in_ranges_from_the_fermi_level": {"−1.5 to 0 eV": 0.46, "−0.3 to 0 eV": 0.21, "0 to 0.3 eV": 0.057, "0 to 1.5 eV": 0.41}, "shares_at_the_fermi_level_percent": {"Hf 5d": 59, "Pt 5d": 21, "Si 3p": 13, "the rest": 6}, "states_at_the_fermi_level_per_eV_per_atom_of_its_element": {"Hf 5d": 0.12, "Pt 5d": 0.043, "Si 3p": 0.027}}, "ground_state": {"method": "r²SCAN", "program": "our DFT code", "energy_above_hull_meV_per_atom": 0, "magnetic_order": "none"}, "notes_on_the_results": {"notes": ["Within 1.5 eV of the Fermi level the density of states, per eV and atom and averaged over about 0.1 eV, is highest (0.78) at −0.85 eV. Within 1.5 eV of the Fermi level it is lowest (0.046) at +0.05 eV."]}, "run_times": {"this_property": ["Our DFT code, r²SCAN single point with density of states (12 atoms, 270 k-points, 1,530-point k-mesh for the density of states): 36 s on 16 vCPUs (AMD EPYC)."]}}